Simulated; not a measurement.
{"property": "capture of carriers at a defect's level", "host": "crystalline InGaZnO₄, with Ga and Zn ordered in rows", "formula": "InGaZnO4", "space_group": "P2/m", "defect": "Hf on a site of In next to an interstitial F", "symbol": "Hf_In–F_i", "level": "(+2/+1)", "lies_on": "site 1 of In's 2 kinds (6 O at a mean 2.19 Å in the crystal)", "series": ["Capture at the levels of Hf_In–F_i in crystalline InGaZnO₄, with Ga and Zn ordered in rows", "Capture at the (+2/+1) level of Hf_In in crystalline InGaZnO₄, with Ga and Zn ordered in rows, alone and with a neighbouring defect", "Capture at the (+2/+1) level of F_i in crystalline InGaZnO₄, with Ga and Zn ordered in rows, alone and with a neighbouring defect"], "method": "Every value is calculated by DFT, and not measured, in our plane-wave PAW DFT code. Each is under its method's name: the screened hybrid HSE06; DD-r²SCAN, which is r²SCAN with a share of 1/ε∞ = 0.247 of unscreened exact exchange; the middle-range hybrid HISS; or plain r²SCAN, whose gap is too narrow. The cell has 168 sites, on r²SCAN's lattice, with one mean-value k-point and smooth cutoffs centred on 510 eV (HSE06 and HISS) and 570 eV (DD-r²SCAN and r²SCAN). Each charge's start came from a search of many sites, shapes and spins in r²SCAN and HSE06, on an earlier build. HSE06 relaxed those starts. To find two states that a downhill path joins, one charge's structure is then given the other charge and relaxed. Each method relaxed both states at those spins, and followed each along the line through the minima, with closed shells kept unpolarised. Lower electronic states were searched for at both minima's structures, and not at the other points. The points take a looser SCF tolerance than the default, which moved a test's energy by under 0.2 meV. Where the carrier leaves its orbital on the defect, the difference of the two curves is extended as a straight line. Levels have Kumagai and Oba's correction (Phys. Rev. B 89, 195205), and count from that method's own band edges. The ions beyond the cell are added, as a second vibration that a point charge displaces, to the relaxation energies, Huang–Rhys factors, light, barriers and cross-sections. Cross-sections follow Alkauskas, Yan and Van de Walle (Phys. Rev. B 90, 075202), on each method's anharmonic curves. All take HSE06's electron–phonon coupling with the bands within 26 meV of the edge, uncorrected for the cell's charge, and a point charge's Sommerfeld factor at HSE06's harmonic mean mass. That analysis is by our own code. There is no spin–orbit coupling, dispersion term, vibrational entropy or narrowing of the gap by vibrations.", "lab_check": {"result": "This kind missed most of the marks that were set before it was compared with measurements. Only its levels passed. The figures are HSE06's, mostly for Si, Ge and GaN, and no gate oxide or silicon nitride was checked.", "levels": "Passed in HSE06 and DD-r²SCAN, and missed in the other two. 55 of 57 were found, and missed by 0.13 eV on average (10% of the gap), and by up to 0.67. DD-r²SCAN's missed by 0.13, HISS's by 0.18 and r²SCAN's by 0.28. Differences within a host missed by 0.14 eV, which is 90% of their mean size, though those over 0.2 eV had the right sign in 93% of pairs. The only three in oxides (Ga₂O₃ and ZnO) were all about 0.4 eV too shallow (34 to 71% of their depth). HSE06's gaps of GaN and AlN are 8% too narrow, and the other hybrids' 5 to 16% too wide. Oxides' gaps may be further off.", "relaxation_energies": "Missed. 20 were too large by 0.17 eV on average (53% of the measured mean), as an offset and not a factor, and the other hybrids' were larger still. In GaN about 0.07 eV of that comes from how the measured ones are defined. Changes within a host were good to 28%, and those over 0.1 eV had the right sign in 96% of pairs. Ten phonon energies were 37% too low, largely as they leave out the ions beyond the cell.", "light": "Missed. All 16 energies were too low, by 0.45 eV on average (17%; DD-r²SCAN's missed by 12% and HISS's by 11%) and by up to 1.3 in ZnO, though changes over 0.2 eV within a host all had the right sign. Ten widths in GaN were within 11% on average, but their order was unreliable.", "cross_sections": "Missed badly. 30 of 44 got a value. The 16 that release under three times their relaxation energy were off by a median factor of 10, and by up to 10⁵. The other 14 were off by a median factor of about 6,000, and by up to 10¹⁰ or more, nearly all too low, as were all 7 at attractive centres.", "barriers": "Missed. The cross-sections' own had a value for only 11, which missed by 0.02 eV on average, or as much as their size. Of the 16 classical barriers on the curves, 8 were under 0.1 eV, and the rest were 0.12 to 2.3 eV. So a high barrier or a small cross-section here doesn't show that the real capture is slow."}, "known_error": "A random sample, of 69 levels of 25 defects, was repeated in HSE06 in a cell about twice as large, at one k-point. In gaps over 2 eV the levels moved by 0.3% of the gap on average, the relaxation energies by 1.5% of their mean and the barriers by 5% of theirs. In narrower gaps those were 1.3%, 7% and 27%, the last mostly in a few cases. Cross-sections typically moved under twofold, but at worst by over 10⁵ (in Ge). By the later, fuller set of those repeats, about one in nine distances between the minima, and one in seven Huang–Rhys factors, moved by 10% or more. Searching 26 crossings in all coordinates changed their barriers by about 20% of their mean, and lowered 5 by over 0.1 eV. In a small cell, VASP's HSE06 repeated 172 sums of the two relaxation energies to 0.3% of their mean in the wider gaps, and to 0.5% in the narrower. In one more it ended in another electronic state, and was 55% higher. A barrier that rests on an extended curve is rough. Searching 61 defects again, with three times the random moves, found a lower state at 7 of their 183 stable charges (4%).", "definitions": "Q is the mass-weighted distance along the straight line from the higher charge's minimum (x = 0) to the lower's (x = 1). A charge's relaxation energy is its energy at the other's structure above its own minimum. Its phonon energy is from the cell's curvature along Q about that minimum, and its Huang–Rhys factor counts the phonons in its relaxation. A barrier on the curves is the least classical energy at which the two states meet, with the carrier at its band's edge. Tunnelling or a crossing off the line can make a real activation energy far lower, and a repulsive centre's field adds to it. Marcus's is (released − λ)²/4λ, for the mean relaxation energy λ, where the two are within twofold. A capture is inverted if it releases more than the final charge's relaxation energy. Light's energies are vertical ones, between the level and that band's edge. They're given where they lie in the gap and both charges keep the carrier on the defect, and don't show that it glows. A width is at half height, for a Gaussian. It takes one vibration along the line for all those in the cell, and so is narrower than they would give wherever soft and stiff ones both take part. A cross-section is for direct capture by many phonons alone, into one final structure, and is the coefficient over √(3kT/m), with the density-of-states mass. It leaves out capture through excited or hydrogen-like states, other vibrations, Auger capture and light, so a real one can be far larger. The carrier is taken to be in its band, though many oxides trap holes by themselves. A host's atom between the sites, with an empty site beside it, has sometimes just swung aside by about 1 Å, with its bonds whole. A small v is a vacancy.", "notes_with_values_in_HSE06_unless_they_name_another_method": ["Some of these results are doubtful; see the notes after them."], "band_gap_eV": {"HSE06": 3.02, "DD-r²SCAN": 4.08, "HISS": 4.04, "r²SCAN": 1.79}, "level_above_valence_band_eV": {"HSE06": 0.23, "DD-r²SCAN": 0.59, "HISS": 0.72, "r²SCAN": -0.85}, "distance_between_the_minima_u½Å": {"HSE06": 4.48, "DD-r²SCAN": 4.57, "HISS": 4.66, "r²SCAN": 5.03}, "longest_move_of_an_atom_Å": {"HSE06": 0.45, "DD-r²SCAN": 0.46, "HISS": 0.47, "r²SCAN": 0.6}, "part_of_each_relaxation_energy_from_ions_beyond_the_cell_eV": 0.26, "states": [{"charge": 2, "net_spin_μB": 0, "structure_in_HSE06": "One F lies 0.86 Å from a 4-fold site of O, with 1 O at 1.43 Å and 1 Hf at 2.23 Å. One Hf lies 0.62 Å from a 6-fold site of In, with 6 O at 2.03 to 2.20 Å and 1 F at 2.23 Å. Those two atoms are 2.23 Å apart.", "relaxation_energy_eV": {"HSE06": 1.77, "DD-r²SCAN": 2.03, "HISS": 2.48, "r²SCAN": 0.44}, "phonon_energy_meV": {"HSE06": 46, "DD-r²SCAN": 46, "HISS": 49, "r²SCAN": 27}, "Huang_Rhys_factor": {"HSE06": 37.0, "DD-r²SCAN": 42.0, "HISS": 49.0, "r²SCAN": 10.0}}, {"charge": 1, "net_spin_μB": 1, "structure_in_HSE06": "One F lies between the sites, with 4 O at 1.98 to 2.54 Å, 1 Hf at 2.02 Å and 1 Ga at 2.30 Å. One Hf lies 0.52 Å from a 6-fold site of In, with 1 F at 2.02 Å and 6 O at 2.06 to 2.27 Å. Those two atoms are 2.02 Å apart.", "relaxation_is_a_rough_one_from_an_extended_curve_in": "HSE06, DD-r²SCAN, HISS and r²SCAN", "relaxation_energy_eV": {"HSE06": 3.95, "DD-r²SCAN": 4.16, "HISS": 4.46, "r²SCAN": 3.28}, "phonon_energy_meV": {"HSE06": 33, "DD-r²SCAN": 34, "HISS": 34, "r²SCAN": 28}, "Huang_Rhys_factor": {"HSE06": 120.0, "DD-r²SCAN": 120.0, "HISS": 130.0, "r²SCAN": 110.0}}], "electron_capture": {"reaction": "Hf_In–F_i(+2) + e⁻ → Hf_In–F_i(+1)", "centre": "attractive", "energy_released_eV": {"HSE06": 2.79, "DD-r²SCAN": 3.49, "HISS": 3.32, "r²SCAN": 2.64}, "barrier_rests_on_an_extended_curve_in": "HSE06, DD-r²SCAN, HISS and r²SCAN", "barrier_on_the_curves_eV": {"HSE06": 0.09, "DD-r²SCAN": 0.03, "HISS": 0.08, "r²SCAN": 0.03}, "Marcus's_barrier_eV": {"HISS": 0.0}, "no_cross_section": "No usable electron–phonon coupling was obtained."}, "hole_capture": {"reaction": "Hf_In–F_i(+1) + h⁺ → Hf_In–F_i(+2)", "centre": "repulsive", "energy_released_eV": {"HSE06": 0.23, "DD-r²SCAN": 0.59, "HISS": 0.72, "r²SCAN": -0.85}, "Marcus's_barrier_eV": {"HISS": 0.54}, "no_cross_section": "No usable electron–phonon coupling was obtained."}, "agreement_between_methods": {"the_level_lies": {"in the gap's lower half": "HSE06, DD-r²SCAN and HISS", "outside the gap": "r²SCAN"}, "the_lower_barrier_on_the_curves_is": {"the electron's": "HSE06, DD-r²SCAN, HISS and r²SCAN"}, "the_electron's_capture_is": {"not inverted": "HSE06, DD-r²SCAN, HISS and r²SCAN"}, "the_hole's_capture_is": {"not inverted": "HSE06, DD-r²SCAN, HISS and r²SCAN"}, "range_of_λ_among_the_hybrids_as_percent_of_its_mean": 19}, "atoms_in_HSE06": {"orbital_that_takes_the_carrier": "By Löwdin's projections at x = 0.5 and one k-point, which can make like atoms differ, it has 59% on O1 (mostly p) and 25% on F1 (mostly p), and 2% on the half of the atoms that is furthest from the defect.", "bonds_and_near_distances_that_change_most_Å_from_+2_to_+1": ["O1–F1 1.432 → 1.980", "Ga1–O1 2.384 → 2.101", "F1–Hf1 2.229 → 2.024", "Ga1–O13 1.911 → 2.032", "O9–Zn1 2.392 → 2.275", "Zn2–O10 2.400 → 2.285"], "columns": "atom | place at x = 0, in Å from the defect's middle | move to x = 1, in Å | moments at x = 0 and 1, in μB | Bader charges likewise", "nearest_atoms": ["F1 | -0.56 -0.33 -0.90 | 0.10 0.11 0.03 | 0.00 0.15 | -0.34 -0.73", "Hf1 | 0.56 0.33 0.90 | -0.04 -0.02 -0.09 | 0.00 0.00 | 2.75 2.78", "O1 | -1.80 -1.04 -0.83 | -0.34 -0.21 -0.20 | 0.00 0.77 | -0.47 -0.78", "O2 | 2.24 1.30 1.50 | -0.02 -0.01 -0.03 | 0.00 0.00 | -1.35 -1.36", "O3 | -1.32 1.08 1.31 | -0.03 0.01 -0.02 | 0.00 0.00 | -1.33 -1.33", "O4 | 0.27 -1.68 1.31 | -0.01 -0.02 -0.03 | 0.00 0.00 | -1.33 -1.34", "O5 | 0.45 1.99 -0.51 | 0.02 0.09 -0.01 | 0.00 0.00 | -1.33 -1.33", "O6 | 1.95 -0.60 -0.51 | 0.07 -0.03 -0.01 | 0.00 0.00 | -1.33 -1.33", "O7 | 0.51 0.29 3.10 | -0.02 -0.01 -0.03 | 0.00 0.00 | -1.36 -1.36", "Ga1 | -1.35 -0.77 -3.16 | -0.01 -0.01 0.23 | 0.00 0.01 | 1.99 2.02", "O8 | 0.27 0.16 -3.16 | 0.01 0.00 0.00 | 0.00 0.00 | -1.31 -1.30", "In1 | -3.09 0.22 0.50 | 0.04 -0.04 -0.14 | 0.00 0.00 | 1.99 2.00", "O9 | -1.28 -2.61 -3.00 | 0.03 -0.05 -0.04 | 0.00 0.00 | -1.32 -1.33", "O10 | -2.91 0.22 -2.99 | -0.03 0.04 -0.04 | 0.00 0.00 | -1.33 -1.33", "O11 | -4.61 -0.75 -0.66 | -0.08 -0.01 -0.02 | 0.00 0.02 | -1.30 -1.30", "O12 | -2.96 -3.63 -0.67 | -0.05 -0.07 -0.03 | 0.00 0.02 | -1.30 -1.30", "O13 | -1.30 -0.73 -5.07 | -0.01 -0.01 0.11 | 0.00 0.00 | -1.34 -1.34", "Zn1 | -1.33 -2.73 -5.39 | 0.01 0.03 0.07 | 0.00 0.00 | 1.36 1.36", "Zn2 | -3.05 0.23 -5.39 | 0.03 -0.01 0.07 | 0.00 0.00 | 1.36 1.36"]}, "curves_in_HSE06": {"columns": "x | Q in u½Å | the cell's energy in eV above its own minimum, of Hf_In–F_i(+2) | of Hf_In–F_i(+1). Brackets mark a point that the curve leaves out, as one charge's electrons are changing their state there or before it, and a dash one that wasn't obtained.", "points": ["-0.57 | -2.56 | 2.648 | (5.779)", "-0.45 | -2.00 | 1.440 | (4.577)", "-0.31 | -1.40 | 0.629 | (3.771)", "-0.20 | -0.91 | 0.239 | (3.384)", "0.00 | 0.00 | 0.000 | (3.149)", "0.25 | 1.12 | 0.242 | 1.953", "0.50 | 2.24 | 0.746 | 0.769", "0.75 | 3.36 | 1.215 | 0.174", "1.00 | 4.48 | (1.508) | 0.000", "1.22 | 5.46 | (1.656) | 0.115", "1.51 | 6.75 | (1.839) | 0.571", "1.81 | 8.13 | – | 1.264", "2.48 | 11.11 | – | 3.718"]}, "host_crystal": {"primitive_cell_Å": ["6.6346 0.0248 0.0275", "-1.6479 2.8543 0.0000", "1.6985 0.9806 8.6074"], "supercell_matrix": [[-2, -3, 1], [0, 3, -1], [-1, -3, -1]], "nearest_image_Å": 13.2, "means_over_directions_in_r²SCAN": {"optical_permittivity": 4.05, "static_permittivity": 11.9, "mean_longitudinal_optical_phonon_meV": 70}, "masses_of_one_band_and_valley_in_HSE06": {"electron": {"density_of_states": 0.25, "harmonic_mean": 0.25}, "hole": {"density_of_states": 2.1, "harmonic_mean": 1.7}}}, "notes_on_the_results": {"notes_with_values_in_HSE06_unless_they_name_another_method": ["The search for starts, in HSE06 or r²SCAN, met a state well under its own lowest Hf_In–F_i(+2), at this charge or another, in which the host had rearranged further or another defect had formed. That state wasn't taken as a start.", "At the other charge's structure Hf_In–F_i(+2) has a lower electronic state than the one whose values are given: by 0.92 eV in HSE06 (net spin 2 μB), 1.16 eV in DD-r²SCAN (net spin 2 μB), 1.17 eV in HISS (net spin 2 μB) and 0.63 eV in r²SCAN (net spin 2 μB).", "In HSE06 the relaxation energy of Hf_In–F_i(+2) is from a calculated point that the curves leave out, where the carrier has partly spread. The extended curve passes above it, at 2.05 eV, since the spreading lowers that point and the extension can overshoot.", "In r²SCAN an atom ended over 0.25 Å from its start, so the values are for another structure than HSE06's.", "In r²SCAN the level lies outside the gap, so one of the two charges would give up its carrier to a band.", "In r²SCAN a curve has a hump between the minima, so the straight line is a poor path, and its barriers, phonon energies and cross-sections may be far off."]}, "run_times": ["HSE06 relaxation and search for lower electronic states in our DFT code, 3 runs (169 atoms): 28 to 39 s each on one H100.", "HSE06 in our DFT code: both charges' relaxations, the points of both curves, and the searches for lower electronic states (169 atoms): 264 s on one H100.", "HSE06 relaxation of the perfect supercell, and band edges in the primitive cell, in our DFT code (168 atoms): 20 s on one H200.", "DD-r²SCAN in our DFT code: both charges' relaxations, the points of both curves, and the searches for lower electronic states (169 atoms): 461 s on one H100.", "DD-r²SCAN relaxation of the perfect supercell, and band edges in the primitive cell, in our DFT code (168 atoms): 20 s on one H200.", "HISS in our DFT code: both charges' relaxations, the points of both curves, and the searches for lower electronic states (169 atoms): 388 s on one H100.", "HISS relaxation of the perfect supercell, and band edges in the primitive cell, in our DFT code (168 atoms): 41 s on one H200.", "r²SCAN in our DFT code: both charges' relaxations, the points of both curves, and the searches for lower electronic states (169 atoms): 1,514 s on 32 vCPUs (AMD EPYC 9755).", "r²SCAN relaxation of the perfect supercell, and band edges in the primitive cell, in our DFT code (168 atoms): 36 s on 32 vCPUs (AMD EPYC)."]}